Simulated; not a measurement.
{"reaction": "[MoO(OH)₂(H₂O)₃]⁺ + H⁺ + e⁻ ⇌ [Mo(OH)₃(H₂O)₃]⁺", "what": "Reduction of Mo(V) with only water's ligands, at a net charge of +1, to Mo(IV), with a proton for each electron", "about": "An equilibrium in water at 25 °C and infinite dilution, of the sort that decides what wet etches, cleans and polishes dissolve and keep in solution. A complex here has one central atom, and is given in its lowest form found, with whatever number of bound waters that has. Ions and ligands are crossed to fill series, so many of these species would really precipitate, polymerise or react further, or form too slowly to be seen, and none of that is considered.", "series": ["Reduction of M(V) with only water's ligands, at a net charge of +1, to M(IV), with a proton for each electron", "Reduction of Mo(V) with only water's ligands, at a net charge of q, to Mo(IV), with a proton for each electron"], "method": {"solvent": "There are two models of the water, both inside a continuum. The fuller one gives each solute 12 explicit outer waters, beyond any that are bound to its centre. The other has no outer waters. The continuum has no hydrogen bonds, and hydrates small or highly charged ions too weakly, so without outer waters a reaction that neutralises charge is often too favourable by many powers of ten.", "structures": "The learned potential OrbMol-v2, with a cheap continuum and corrections from DFT, searched the number of bound waters, the donors, the protons' places, the shape and the conformation. The lowest forms were then relaxed in B3LYP-D4 by PySCF, in C-PCM water with SMD's radii, with def2-SVP on H to F, def2-TZVP on heavier atoms (less the main groups' f functions), and diffuse functions on N, chalcogens and halogens. They were ranked by their free energy in ωB97M-V, the main method, less 8 kJ/mol for each bound water, which is our estimate of its gain from outer waters. The lowest was given outer waters, as were any close second and any likely form with one or two more bound waters, which may last only among outer ones. The lowest of those was then taken, by that method and the potential's vibrations, or by DFT's own where those were in doubt. It's used in every method. The model with no outer waters uses the form from which that cluster was begun, which needn't be its own lowest. Except under its clusters, a species is described below as it is with no outer waters.", "outer_waters": "The learned potential searched about 250 arrangements of the outer waters on that form, and B3LYP-D4 relaxed the whole of the likeliest cluster in which the solute keeps its protons and ligands. Its vibrations are from one-sided differences of DFT's forces, less the potential's estimate of their anharmonic error. A solute X has the chemical potential of X(H₂O)₁₂, less that of (H₂O)₁₂ at a twelfth of the liquid's concentration. One minimum so stands for the liquid's many arrangements. Bound waters may come off as it relaxes, which leaves more than 12 outer ones, and those further ones are subtracted at water's own chemical potential. The solute's conformation isn't searched again among the waters, so it may keep an inner hydrogen bond that they would really open. A free ligand, or an ion with only water's ligands, usually has the mean of two or three independent searches. Any CCSD(T) value with outer waters is ωB97M-V's, plus what CCSD(T) changes in the reaction without them, in which each proton is for this counted as H₃O⁺ less H₂O. There is none if a species has another form among the waters.", "free_energies": "All methods share the terms for nuclear motion: a rigid rotor with B3LYP-D4's unscaled harmonic vibrations, from differences of its forces, with Grimme's free-rotor entropy for modes under about 100 cm⁻¹. Small imaginary wavenumbers, which waters' nearly free turns often give, count as real. The terms include the spin's multiplicity and the symmetry number, which for a complex and its clusters is that of its donors on the nearest ideal polyhedron, halved if it's chiral and its ligand isn't. A linear complex has the whole molecule's, if that is larger. Other forms, conformers and orbital degeneracy aren't counted. Solutes are at 1 mol/L, and water is the pure liquid.", "stand_ins": "So it searched again, with a closed-shell element standing in for the centre, for the outer waters of [MoO(OH)₂(H₂O)₃]⁺, and for the outer waters of [Mo(OH)₃(H₂O)₃]⁺. DFT relaxed both results with the real element, and the second was taken if it was clearly lower or a new form.", "energies": "Final energies are single points by PySCF, in the def2-TZVPD basis with density fitting, in SMD's continuum of water at 25 °C, with SMD18's radii for Br and I and at least 2 Å for each metal. Elements past Kr have def2's scalar-relativistic core potentials, and there is no other relativity, no spin–orbit coupling and no counterpoise correction. The second continuum is C-PCM, with 1.2 times the van der Waals radii (1.32 Å for H, and at least 2.4 Å for metals) and no surface tensions. The values in a vacuum are on the same structures. There most ions with two or more negative charges don't bind their last electrons, which only the basis holds in. Open shells are unrestricted. Several fillings of the centre's open shell were tried where its levels lie close.", "water": "With outer waters, a water molecule's chemical potential is the step from (H₂O)₁₂ to (H₂O)₁₃, by the means of about 16 searches of each. Without them, it's that of one molecule in the continuum, at 55.34 mol/L.", "electrons": "The electron is at the standard hydrogen electrode, with H₂ gas at 1 bar calculated in the same method.", "properties": "Charges, spins and Wiberg's bond orders are of ωB97M-V's orbitals in SMD, in intrinsic atomic orbitals that are built on the free atoms' Hartree–Fock orbitals. The frontier levels are that calculation's too, where the lowest empty one is often a diffuse state, and the dipole is about the centre of mass.", "tests": "Of 464 species that were searched again with twice the starts, 13 came out over 14 kJ/mol lower with outer waters, which is 2.5 powers of ten in a constant, and 13 as much higher. The largest fall was 25 kJ/mol. Of 925 searches of outer waters on ions that had several, 1 ended over 25 kJ/mol above their middle one, or the lower of two. Such a stray is left out, but wouldn't be noticed in a complex with a ligand, which nearly always has only one. In 189 reactions with no outer waters, ωB97M-V/def2-QZVPPD was 2.9 kJ/mol from the main method on average (4.2% of their free energies' mean size). In 189 reactions with no outer waters, ωB97M-V by Psi4 was 0.9 kJ/mol from the main method on average (1.3% of their free energies' mean size).", "runs": "The runs below include those on rival forms, whose warnings needn't apply to the forms that are used."}, "results": [{"model": "with 12 outer waters", "equation": "[MoO(OH)₂(H₂O)₃]⁺ + H⁺ + e⁻ ⇌ [Mo(OH)₃(H₂O)₃]⁺", "known_error": "Against 76 potentials that were measured, or follow from measured constants, ωB97M-V's values with 12 outer waters were 0.20 V off on average (34% of their mean size), with a mean error of +0.12. The other methods' average misses were: PBE0-D3(BJ) 0.19, r²SCAN-D4 0.31, CCSD(T) 0.08 (on 12). Between like-charged cases that differ only in the ion or the ligand, the 104 changes were off by 35% of their measured mean size, and 96% of the 83 of 0.2 V or more had the right sign. Within one oxidation state, the 46 changes were off by 14% of their measured mean size, and 100% of the 35 of 0.2 V or more had the right sign. The check of ωB97M-V, whose marks were 0.3 V, 50% and 85%, was passed. For the 6 with this case's charges, the mean error was +0.16, with a standard deviation of 0.28. For the 47 with only water's ligands, the mean error was +0.14, with a standard deviation of 0.27. Too few have this ion to give an error for those.", "scatter": "Independent searches of one solute's outer waters scatter by about 6 kJ/mol, which here is a standard deviation of about 0.05 in the value.", "standard potential against the hydrogen electrode, in V": {"ωB97M-V": 0.0, "PBE0-D3(BJ)": -0.07, "r²SCAN-D4": -0.36}, "agreement": "The 3 methods agree in sign, and span 0.36. They share the structures and the model of the water, whose errors aren't in that spread."}, {"model": "with no outer waters", "equation": "[MoO(OH)₂(H₂O)₃]⁺ + H⁺ + e⁻ ⇌ [Mo(OH)₃(H₂O)₃]⁺", "known_error": "Against 76 potentials that were measured, or follow from measured constants, ωB97M-V's values with no outer waters were 0.47 V off on average (83% of their mean size), with a mean error of +0.43. The other methods' average misses were: PBE0-D3(BJ) 0.36, r²SCAN-D4 0.27, LC-ωPBE-D3(BJ) 0.44, CCSD(T) 0.29 (on 12). Between like-charged cases that differ only in the ion or the ligand, the 104 changes were off by 29% of their measured mean size, and 99% of the 83 of 0.2 V or more had the right sign. Within one oxidation state, the 46 changes were off by 18% of their measured mean size, and 100% of the 35 of 0.2 V or more had the right sign. The check of ωB97M-V, whose marks were 0.3 V, 50% and 85%, was missed. For the 6 with this case's charges, the mean error was +0.26, with a standard deviation of 0.21. For the 47 with only water's ligands, the mean error was +0.43, with a standard deviation of 0.37. Too few have this ion to give an error for those.", "standard potential against the hydrogen electrode, in V": {"ωB97M-V": -0.08, "PBE0-D3(BJ)": -0.17, "r²SCAN-D4": -0.44, "LC-ωPBE-D3(BJ)": -0.02}, "agreement": "The 4 methods agree in sign, and span 0.42. They share the structures and the model of the water, whose errors aren't in that spread.", "in_another_continuum": {"ωB97M-V in C-PCM": -0.09}}], "change_per_unit_of_pH_V": -0.059, "free_energy's_parts_kJ_per_mol, with H₂ as the reductant": {"ωB97M-V energy in a vacuum": -36.5, "ωB97M-V SMD solvation": 16.5, "B3LYP-D4 nuclear motion, with spin and symmetry": 28.2, "total with no outer waters": 8.2, "ωB97M-V change to the model with outer waters": -8.0, "total with 12 outer waters": 0.2}, "species": [{"species": "[MoO(OH)₂(H₂O)₃]⁺", "spin": "doublet", "spins_tried": ["doublet"], "ωB97M-V_⟨S²⟩": 0.756, "coordination_number": 6, "shape": "distorted octahedral", "opposite_each_other": ["H₂O and O", "H₂O and OH", "H₂O and OH"], "bonds_to_the_centre": [{"donor": "O", "B3LYP-D4_lengths_Å": [1.681], "ωB97M-V_bond_orders": [1.91]}, {"donor": "OH", "B3LYP-D4_lengths_Å": [1.911, 1.912], "ωB97M-V_bond_orders": [0.82, 0.82]}, {"donor": "H₂O", "B3LYP-D4_lengths_Å": [2.181, 2.231, 2.312], "ωB97M-V_bond_orders": [0.3, 0.27, 0.21]}], "ωB97M-V_charges_e": {"Mo": 1.82, "H₂O, on average": 0.18, "OH, on average": -0.41, "O": -0.54}, "ωB97M-V_spin_on_the_centre": 0.99, "most_positive_proton": {"on": "O", "ωB97M-V_charge_e": 0.45, "B3LYP-D4_bond_length_Å": 0.974}, "ωB97M-V_levels_eV": {"highest filled": -9.475, "lowest empty": -0.379}, "ωB97M-V_dipole_D": 12.99, "ωB97M-V_SMD_solvation_energy_kJ_per_mol": -407.6, "B3LYP-D4_zero_point_energy_kJ_per_mol": 273.8, "symmetry_number": 1, "searched": {"relaxations by the learned potential": 264, "constitutions ranked by DFT": 14, "forms that DFT began to relax": 7}, "other_forms": [{"form": "[MoO(OH)₂(H₂O)₂]⁺", "spin": "doublet", "shape": "square pyramidal", "donors": {"H₂O": 2, "OH": 2, "O": 1}, "free_energy_above_it_with_no_outer_waters_kJ_per_mol": {"ωB97M-V": 10.9, "PBE0-D3(BJ)": 6.5, "r²SCAN-D4": 13.0, "LC-ωPBE-D3(BJ)": 7.2}}], "B3LYP-D4_harmonic_wavenumbers_cm⁻¹": "77 106 132 140 147 157 175 202 204 258 262 274 289 293 332 342 350 374 441 456 596 608 640 678 680 737 986 998 1571 1587 1592 3715 3734 3740 3745 3746 3789 3809 3818", "B3LYP-D4_atoms_Å": "Mo 0.000 0.000 0.000; O 0.783 -1.967 0.930; O -1.728 -0.364 0.731; O -0.270 -1.124 -1.523; O 0.497 0.562 2.048; O -0.077 1.577 -0.577; O 2.162 0.011 -0.553; H 1.053 -2.662 0.306; H 1.468 -1.936 1.618; H -2.401 -0.790 0.174; H -1.159 -1.473 -1.705; H -0.054 0.198 2.763; H 1.423 0.486 2.341; H 2.714 -0.733 -0.258; H 2.655 0.822 -0.343", "its_clusters_with_outer_waters": [{"hydrogen_bonds_given_to_the_outer_waters": 7, "hydrogen_bonds_taken_from_them": 3, "ωB97M-V_charge_on_them_e": 0.39, "B3LYP-D4_bonds_to_the_centre_Å": {"O": [1.681], "OH": [1.918, 1.975], "H₂O": [2.094, 2.156, 2.377]}, "ωB97M-V_chemical_potential_less_that_with_no_outer_waters_kJ_per_mol": -31.2}, {"hydrogen_bonds_given_to_the_outer_waters": 8, "hydrogen_bonds_taken_from_them": 3, "ωB97M-V_charge_on_them_e": 0.46, "B3LYP-D4_bonds_to_the_centre_Å": {"O": [1.685], "OH": [1.941, 1.942], "H₂O": [2.113, 2.123, 2.384]}, "ωB97M-V_chemical_potential_less_that_with_no_outer_waters_kJ_per_mol": -34.9}, {"hydrogen_bonds_given_to_the_outer_waters": 7, "hydrogen_bonds_taken_from_them": 3, "ωB97M-V_charge_on_them_e": 0.42, "B3LYP-D4_bonds_to_the_centre_Å": {"O": [1.683], "OH": [1.939, 1.94], "H₂O": [2.131, 2.139, 2.387]}, "ωB97M-V_chemical_potential_less_that_with_no_outer_waters_kJ_per_mol": -22.7}], "the_first_cluster's_B3LYP-D4_atoms_Å": "Mo 0.000 0.000 0.000; O 0.664 -2.168 0.713; O -1.832 -0.504 0.265; O 0.023 -1.004 -1.701; O 0.016 0.190 2.085; O -0.063 1.610 -0.482; O 2.152 0.116 0.043; H 1.051 -2.659 -0.033; H 1.346 -2.235 1.433; H -2.217 -1.139 -0.375; H -0.764 -1.577 -1.828; H -0.624 -0.412 2.581; H 0.895 0.190 2.586; H 2.748 -0.682 0.009; H 2.588 0.839 -0.510; O 2.854 1.119 -3.912; H 1.878 0.969 -3.949; H 3.243 0.215 -3.908; O 2.244 0.084 3.442; H 2.898 0.744 3.161; H 2.588 -0.783 3.115; O 0.132 0.671 -3.868; H -0.172 0.157 -4.631; H 0.059 0.053 -3.098; O 5.766 -0.921 -1.703; H 5.225 -1.111 -2.507; H 6.576 -1.441 -1.812; O -1.668 -1.450 3.301; H -1.766 -2.221 2.697; H -1.306 -1.818 4.123; O -1.685 -3.473 1.308; H -0.786 -3.115 1.115; H -1.542 -4.385 1.604; O -2.229 -2.740 -1.370; H -3.049 -3.035 -1.791; H -2.176 -3.209 -0.508; O 2.060 -2.702 -2.136; H 1.299 -2.065 -2.055; H 1.683 -3.534 -2.459; O 3.270 1.982 -1.402; H 4.228 2.000 -1.257; H 3.151 1.692 -2.350; O 2.805 -2.340 2.350; H 3.039 -3.149 2.830; H 3.372 -2.312 1.540; O 3.808 -1.990 -0.122; H 4.605 -1.640 -0.593; H 3.272 -2.437 -0.815; O 3.936 -1.433 -3.692; H 4.146 -1.933 -4.496; H 3.254 -1.964 -3.210"}, {"species": "[Mo(OH)₃(H₂O)₃]⁺", "spin": "triplet", "spins_tried": ["triplet", "singlet"], "ωB97M-V_⟨S²⟩": 2.008, "coordination_number": 6, "shape": "distorted octahedral", "opposite_each_other": ["H₂O and H₂O", "H₂O and OH", "OH and OH"], "bonds_to_the_centre": [{"donor": "OH", "B3LYP-D4_lengths_Å": [1.906, 1.944, 1.944], "ωB97M-V_bond_orders": [0.88, 0.78, 0.77]}, {"donor": "H₂O", "B3LYP-D4_lengths_Å": [2.149, 2.158, 2.301], "ωB97M-V_bond_orders": [0.35, 0.34, 0.23]}], "ωB97M-V_charges_e": {"Mo": 1.73, "H₂O, on average": 0.19, "OH, on average": -0.44}, "ωB97M-V_spin_on_the_centre": 1.89, "most_positive_proton": {"on": "O", "ωB97M-V_charge_e": 0.448, "B3LYP-D4_bond_length_Å": 0.974}, "ωB97M-V_levels_eV": {"highest filled": -8.983, "lowest empty": 0.223}, "ωB97M-V_dipole_D": 11.06, "ωB97M-V_SMD_solvation_energy_kJ_per_mol": -391.2, "B3LYP-D4_zero_point_energy_kJ_per_mol": 300.4, "symmetry_number": 2, "searched": {"relaxations by the learned potential": 660, "constitutions ranked by DFT": 32, "forms that DFT began to relax": 18}, "other_forms": [{"form": "[MoO(OH)(H₂O)₄]⁺", "spin": "singlet", "shape": "octahedral", "donors": {"H₂O": 4, "OH": 1, "O": 1}, "free_energy_above_it_with_no_outer_waters_kJ_per_mol": {"ωB97M-V": 3.2, "PBE0-D3(BJ)": 23.1, "r²SCAN-D4": 37.3, "LC-ωPBE-D3(BJ)": 23.2}}, {"form": "[Mo(OH)₃(H₂O)₂]⁺", "spin": "triplet", "shape": "trigonal bipyramidal", "donors": {"H₂O": 2, "OH": 3}, "free_energy_above_it_with_no_outer_waters_kJ_per_mol": {"ωB97M-V": -0.7, "PBE0-D3(BJ)": -5.9, "r²SCAN-D4": 0.6, "LC-ωPBE-D3(BJ)": -3.6}}], "B3LYP-D4_harmonic_wavenumbers_cm⁻¹": "69 88 105 141 149 158 174 189 208 215 227 251 284 306 338 384 386 400 401 479 487 559 591 617 649 686 707 784 800 824 1566 1586 1602 3713 3716 3734 3743 3757 3760 3784 3787 3825", "B3LYP-D4_atoms_Å": "Mo 0.000 0.000 0.000; O -1.143 -1.146 -1.427; O -1.133 -0.698 1.417; O 1.499 -0.026 -1.237; O 1.131 -1.898 0.642; O -0.955 1.551 -0.559; O 1.131 1.164 1.408; H -1.687 -1.869 -1.067; H -0.647 -1.524 -2.175; H -0.876 -0.553 2.343; H 2.364 0.300 -0.938; H 1.008 -2.183 1.563; H 2.087 -1.913 0.475; H -0.719 2.389 -0.124; H 0.942 1.014 2.352; H 2.100 1.142 1.315", "forms_compared_with_outer_waters": {"about": "Each is from its own search, and as DFT left it. Their free energies are by ωB97M-V and the learned potential's vibrations, and are unsure by about 10 kJ/mol. ", "forms": [{"form": "[Mo(OH)₃(H₂O)₃]⁺", "spin": "triplet", "shape": "octahedral", "donors": {"H₂O": 3, "OH": 3}, "free_energy_kJ_per_mol": 0}, {"form": "[MoO(OH)(H₂O)₄]⁺", "spin": "singlet", "shape": "octahedral", "donors": {"H₂O": 4, "OH": 1, "O": 1}, "free_energy_kJ_per_mol": 4}]}, "its_clusters_with_outer_waters": [{"hydrogen_bonds_given_to_the_outer_waters": 8, "hydrogen_bonds_taken_from_them": 4, "ωB97M-V_charge_on_them_e": 0.33, "B3LYP-D4_bonds_to_the_centre_Å": {"OH": [1.906, 1.951, 1.993], "H₂O": [2.134, 2.139, 2.269]}, "ωB97M-V_chemical_potential_less_that_with_no_outer_waters_kJ_per_mol": -36.2}, {"hydrogen_bonds_given_to_the_outer_waters": 8, "hydrogen_bonds_taken_from_them": 5, "ωB97M-V_charge_on_them_e": 0.31, "B3LYP-D4_bonds_to_the_centre_Å": {"OH": [1.9, 1.962, 1.987], "H₂O": [2.118, 2.148, 2.288]}, "ωB97M-V_chemical_potential_less_that_with_no_outer_waters_kJ_per_mol": -39.0}], "the_first_cluster's_B3LYP-D4_atoms_Å": "Mo 0.000 0.000 0.000; O -1.244 -1.070 -1.372; O -1.020 -0.920 1.385; O 1.380 0.277 -1.410; O 1.381 -1.774 0.308; O -1.053 1.550 -0.350; O 1.134 1.019 1.493; H -0.947 -2.012 -1.480; H -1.385 -0.684 -2.289; H -0.694 -0.813 2.299; H 2.316 0.122 -1.168; H 1.346 -2.233 1.194; H 2.328 -1.535 0.147; H -0.807 2.357 0.135; H 1.137 0.522 2.357; H 2.082 1.280 1.304; O 1.588 2.972 -2.120; H 1.452 2.038 -1.836; H 1.736 2.905 -3.091; O 3.678 1.680 1.064; H 3.775 2.450 0.434; H 4.164 1.918 1.868; O 1.125 -3.073 2.626; H 1.745 -3.819 2.809; H 0.265 -3.469 2.350; O 3.821 3.630 -0.763; H 3.701 4.523 -0.405; H 2.998 3.447 -1.296; O 1.156 -0.037 -4.048; H 1.580 -0.858 -4.338; H 1.278 0.005 -3.056; O 2.874 -5.121 3.182; H 3.757 -4.787 3.405; H 3.022 -5.708 2.423; O -1.325 -3.644 1.419; H -1.341 -2.656 1.374; H -1.018 -3.896 0.528; O -1.543 -0.022 -3.770; H -0.590 -0.051 -4.040; H -2.008 -0.604 -4.390; O -0.134 -3.518 -1.220; H 0.226 -4.014 -1.970; H 0.628 -3.063 -0.797; O 1.922 2.470 -4.857; H 2.851 2.486 -5.133; H 1.721 1.519 -4.681; O 3.777 -0.673 -0.257; H 3.944 0.145 0.271; H 4.631 -0.977 -0.597; O 0.829 -0.558 3.616; H 1.009 -0.407 4.555; H 1.044 -1.504 3.427"}], "run_times": ["a search by a learned potential (OrbMol-v2, with a cheap continuum), with single points by B3LYP-D4 in C-PCM water in PySCF, 4 runs (3 to 19 atoms): 18 to 208 s each on 8 vCPUs (AMD EPYC).", "relaxation of the likeliest forms by B3LYP-D4 in C-PCM water, in PySCF, 6 runs (15 to 16 atoms): 108 to 643 s each on 8 vCPUs (AMD EPYC, Intel Xeon).", "a search by a learned potential (OrbMol-v2, with a cheap continuum), with single points and forces by B3LYP-D4 in C-PCM water in PySCF, 4 runs (15 to 19 atoms): 149 to 296 s each on 8 vCPUs (AMD EPYC, Intel Xeon).", "relaxation of the likeliest forms by B3LYP-D4 in C-PCM water, in PySCF (3 atoms): 17 s on 4 vCPUs (AMD EPYC).", "vibrations by B3LYP-D4 in C-PCM water, in PySCF, 2 runs (2 to 3 atoms): 5 to 7 s each on 4 vCPUs (AMD EPYC).", "def2-TZVPD single points in PySCF, in four functionals in SMD water, and in ωB97M-V also in C-PCM and a vacuum, 14 runs (2 to 16 atoms): 5 to 583 s each on 4 vCPUs (AMD EPYC, Intel Xeon).", "vibrations by B3LYP-D4 in C-PCM water, in PySCF, 6 runs (12 to 16 atoms): 146 to 374 s each on 16 vCPUs (AMD EPYC, Intel Xeon).", "a search of outer waters by a learned potential (OrbMol-v2, with a cheap continuum), 9 runs (51 to 52 atoms): 592 to 1,195 s each on 32 vCPUs (AMD EPYC, Intel Xeon).", "relaxation with outer waters by B3LYP-D4 in C-PCM water, in PySCF, 16 runs (51 to 52 atoms): 726 to 1,878 s each on 16 vCPUs (AMD EPYC, Intel Xeon).", "a search of outer waters by a learned potential (OrbMol-v2, with a cheap continuum), with a closed-shell stand-in for the centre, 7 runs (51 to 52 atoms): 868 to 1,495 s each on 32 vCPUs (AMD EPYC, Intel Xeon).", "vibrations with outer waters by B3LYP-D4 in C-PCM water, in PySCF, 15 runs (51 to 52 atoms): 1,179 to 2,107 s each on 32 vCPUs (AMD EPYC, Intel Xeon).", "def2-TZVPD single points in PySCF, in three functionals in SMD water, 7 runs (51 to 52 atoms): 1,288 to 2,012 s each on 16 vCPUs (AMD EPYC, Intel Xeon).", "relaxation by B3LYP-D4 in C-PCM water, in PySCF (2 atoms): 17 s on 4 vCPUs (AMD EPYC)."]}